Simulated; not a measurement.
{"material": "α-FeSi₂ on ZnSe(001)", "family": "semiconductors under one contact", "design": {"semiconductor": "ZnSe", "face": "(001)", "contact": "alpha-FeSi2"}, "name": "α-FeSi₂ on ZnSe(001)", "semiconductor": "ZnSe", "semiconductor_face": "(001)", "contact": "alpha-FeSi2", "contact_structure": "tetragonal", "contact_space_group": "P4/mmm", "spin": "none, so any magnetic order is left out", "terminating_element": null, "segregated_element": null, "method": "Periodic cells of alternating semiconductor and contact, each with two interfaces and its own orientation of the contact, which takes the strain. The learned potential PET-MAD chose each cell's endings and arrangement. Our DFT code then relaxed all but the semiconductor's middle in r²SCAN (PAW, 480 eV). A barrier joins r²SCAN's Fermi level to the bulk's HSE06 band edges through the electrostatic potential in that middle, with spin–orbit coupling in the valence edge. It and the interface energy are means of the cell's two interfaces. The interface energy is against the bulk semiconductor and the strained contact, whose strain energy is the learned potential's, at the chemical potentials given, which are in the middle of any range that is left free, and against the pure element for any added atoms. That with no reservoir has each cell at the potentials that favour it least, of those that the two crystals allow. A relaxation has settled once its forces are under 0.12 eV/Å and the next step promises under 0.03 eV, or once they are under 0.35 eV/Å and two steps have gained under 0.03 eV.", "check_against_measurements": {"summary": "The calculated electron barriers were compared with 84 published values, for cleanly laid metals and a few silicides on 16 semiconductors, and their difference between two semiconductors under one contact was 0.42 eV off (root mean square), or 0.38 eV without two partly finished cases. Diamond, SiC, GaN and ZnO were then set aside, as their barriers had been 0.6 to 1.2 eV off in separate checks of changing the contact, and on the other eleven it was 0.30 eV off, against 0.58 eV for predicting none, with barriers that were 0.16 eV too low on average, and nearly 0.4 eV on ZnS, ZnTe and CdTe. The difference between two contacts on one III–V crystal was worse than predicting none, and so was that between two nitrides or other such compounds on Si or Ge. On Ge, counting a later comparison, six of the seven contacts that were calculated under 0.35 eV measure 0.49 to 0.60. The ordered alloys, InAs, GaSb, AlSb, AlP, BP, BAs, BeTe, CdSe, the polar faces of CdS, compound contacts on any of these but Si and Ge, hole barriers, interface energies and the effect of changing the face are unchecked.", "properties": {"electron barrier": {"bar": "missed, with an error in a change of 0.42 eV, against a bar of 0.40 and 1.50 for predicting no change, once two partly finished cases are counted", "least_change_taken_as_resolved": "0.45 eV"}}, "failed": {"a barrier's change between two contacts on one III–V crystal": "an error in a change of 0.22 eV, against a bar of 0.40 and 0.17 for predicting no change", "a barrier's change between two nitrides or other such compounds on Si or Ge": "an error in a change of 0.36 eV, against a bar of 0.40 and 0.26 for predicting no change"}}, "notes": ["with one cell, the barrier is that of the arrangement found, and another search could give a different one", "every interface is clean and at 0 K; the search lets the outer 3 to 4 Å of each crystal mix, which for a reactive metal can take up most or all of the contact, as that may be only 11 Å thick", "the search is short and can miss the lowest arrangement, and the barriers have no image lowering or band bending", "the k-mesh is shifted to leave out the zone's centre, so states at a band's very edge aren't sampled; a negative barrier means that the Fermi level lies in the band, and its size is rough", "VASP supplied the band edges' small steps from the k-mesh to the true extrema, and the spin–orbit shift"], "caution": "Some of these results are doubtful; see the notes after them.", "electron_barrier_eV": 1.74, "hole_barrier_eV": 0.55, "hse06_band_gap_eV": 2.29, "interface_energy_J_per_m2": 1.56, "interface_energy_with_no_reservoir_J_per_m2": 2.07, "values_are": "means over the cells", "cells_without_a_result": 0, "barrier_standard_error_eV": 0.15, "barrier_standard_error_is": "from the difference between a cell's two interfaces", "chemical_potentials_against_the_elements_eV": {"Zn": -0.85, "Se": -0.85, "Fe": -0.32, "Si": -0.16}, "cells": [{"contact_face": "(001)", "contact_strains_percent": [-0.4, -0.4], "area_angstrom2": 64.2, "formula": "Fe27Se36Si50Zn32", "electron_barrier_eV": 1.74, "hole_barrier_eV": 0.55, "interface_energy_J_per_m2": 1.56, "rough_electron_barriers_at_the_semiconductors_upper_and_lower_faces_from_the_field_in_its_middle_eV": [1.59, 1.89], "k_mesh": [4, 4, 1], "largest_force_eV_per_angstrom": 0.067, "relaxation_settled": true, "thickest_mixed_layer_angstrom": 0.0, "contact_atoms": 77, "contact_atoms_over_3.6_angstrom_from_the_semiconductors": 57, "structure_from_the_learned_potential": {"lattice_angstrom": [[8.015, 0.0, 0.0], [0.0, 8.015, 0.0], [3.966, -2.279, 39.737]], "species": ["Si", "Si", "Si", "Si", "Si", "Si", "Si", "Si", "Si", "Fe", "Fe", "Fe", "Fe", "Fe", "Fe", "Fe", "Fe", "Fe", "Si", "Si", "Si", "Si", "Si", "Si", "Si", "Zn", "Se", "Se", "Se", "Se", "Zn", "Zn", "Zn", "Se", "Se", "Se", "Se", "Zn", "Zn", "Zn", "Zn", "Se", "Se", "Se", "Se", "Zn", "Zn", "Zn", "Zn", "Se", "Se", "Se", "Se", "Zn", "Zn", "Zn", "Zn", "Se", "Se", "Se", "Se", "Zn", "Zn", "Zn", "Zn", "Se", "Se", "Se", "Se", "Zn", "Zn", "Zn", "Zn", "Se", "Se", "Se", "Se", "Zn", "Zn", "Zn", "Zn", "Se", "Se", "Se", "Se", "Zn", "Zn", "Zn", "Se", "Se", "Zn", "Se", "Se", "Si", "Si", "Si", "Si", "Si", "Si", "Si", "Fe", "Fe", "Fe", "Fe", "Fe", "Fe", "Fe", "Fe", "Fe", "Si", "Si", "Si", "Si", "Si", "Si", "Si", "Si", "Si", "Si", "Si", "Si", "Si", "Si", "Si", "Si", "Si", "Si", "Fe", "Fe", "Fe", "Fe", "Fe", "Fe", "Fe", "Fe", "Fe", "Si", "Si", "Si", "Si", "Si", "Si", "Si", "Si", "Si"], "cartesian_positions_angstrom": [[6.058, 7.646, -16.223], [6.049, 4.916, -16.214], [0.741, 7.65, -16.183], [3.36, 4.909, -16.179], [0.742, 4.913, -16.181], [3.355, 7.647, -16.148], [3.33, 2.283, -16.127], [0.758, 2.274, -16.122], [6.061, 2.281, -16.107], [4.727, 6.266, -14.948], [7.4, 6.279, -14.94], [4.694, 0.947, -14.909], [2.039, 6.259, -14.883], [7.436, 0.915, -14.846], [7.437, 3.627, -14.844], [4.669, 3.627, -14.839], [2.038, 0.957, -14.644], [2.038, 3.613, -14.533], [6.027, 7.663, -13.632], [6.039, 4.917, -13.585], [0.719, 7.552, -13.442], [0.662, 5.015, -13.425], [3.413, 5.054, -13.426], [3.544, 2.264, -13.39], [0.531, 2.252, -13.338], [3.504, 7.684, -12.956], [0.223, 6.228, -11.456], [3.949, 5.804, -11.324], [3.937, 1.775, -11.187], [0.068, 2.413, -11.131], [2.061, 5.96, -9.773], [5.999, 2.026, -9.618], [2.002, 2.019, -9.762], [6.019, 7.877, -8.627], [6.001, 4.168, -8.588], [2.008, 7.988, -8.426], [2.003, 4.009, -8.356], [4.134, 0.004, -7.112], [7.901, -0.007, -7.109], [7.88, 3.999, -7.084], [4.132, 4.011, -7.073], [4.016, 6.025, -5.65], [4.013, 1.997, -5.66], [-0.009, 6.01, -5.653], [-0.007, 1.991, -5.66], [6.011, 2.004, -4.25], [6.011, 6.011, -4.25], [2.004, 2.004, -4.25], [2.004, 6.011, -4.25], [6.011, 4.007, -2.834], [6.011, 8.014, -2.834], [2.004, 4.007, -2.834], [2.004, 8.014, -2.834], [0.0, 8.014, -1.417], [0.0, 4.007, -1.417], [4.007, 8.014, -1.417], [4.007, 4.007, -1.417], [0.0, 2.004, 0.0], [0.0, 6.011, 0.0], [4.007, 2.004, 0.0], [4.007, 6.011, 0.0], [2.004, 6.011, 1.417], [2.004, 2.004, 1.417], [6.011, 6.011, 1.417], [6.011, 2.004, 1.417], [2.004, 8.014, 2.834], [2.004, 4.007, 2.834], [6.011, 8.014, 2.834], [6.011, 4.007, 2.834], [4.007, 4.007, 4.25], [4.007, 8.014, 4.25], [0.0, 4.007, 4.25], [0.0, 0.0, 4.25], [3.987, 6.024, 5.661], [3.982, 1.989, 5.663], [0.042, 6.026, 5.667], [0.036, 1.989, 5.671], [6.033, 6.113, 7.04], [6.022, 1.903, 7.047], [2.024, 6.064, 7.142], [2.019, 1.945, 7.145], [5.971, 4.012, 8.305], [2.003, 4.008, 8.473], [5.747, 8.008, 8.493], [1.931, -0.004, 8.726], [7.896, 3.963, 9.718], [7.719, 0.043, 9.774], [4.025, 4.01, 9.831], [4.404, 6.027, 11.117], [4.464, 2.026, 11.125], [2.925, 0.098, 11.065], [0.145, 2.084, 11.19], [0.129, 5.883, 11.198], [7.394, 5.417, 13.333], [4.6, 5.501, 13.331], [7.5, 2.599, 13.352], [4.522, 2.514, 13.355], [2.13, 0.114, 13.408], [2.009, 5.34, 13.506], [7.326, 0.033, 13.55], [6.011, 4.01, 14.454], [3.384, 4.019, 14.749], [0.637, 4.032, 14.786], [6.02, 1.391, 14.797], [6.026, 6.647, 14.795], [0.679, 6.691, 14.83], [3.329, 6.671, 14.878], [0.675, 1.322, 14.889], [3.351, 1.351, 14.916], [2.018, 2.708, 16.082], [4.7, 0.012, 16.083], [7.332, 5.329, 16.099], [4.704, 5.312, 16.095], [7.328, 2.707, 16.103], [4.713, 2.724, 16.105], [2.02, 5.329, 16.137], [7.334, 0.018, 16.144], [2.017, 0.002, 16.181], [2.01, 2.678, 18.446], [2.007, 8.012, 18.491], [2.009, 5.344, 18.474], [7.345, 2.68, 18.457], [7.351, 8.013, 18.472], [7.346, 5.341, 18.46], [4.691, 2.682, 18.456], [4.689, 8.013, 18.44], [4.691, 5.336, 18.454], [0.672, 1.336, 19.853], [0.67, 6.681, 19.866], [0.671, 4.009, 19.837], [6.017, 1.336, 19.838], [6.018, 6.682, 19.84], [6.019, 4.01, 19.863], [3.351, 1.335, 19.849], [3.352, 6.683, 19.85], [3.352, 4.008, 19.84], [2.012, 2.669, 21.204], [2.016, 0.007, 21.259], [2.015, 5.348, 21.206], [7.348, 2.666, 21.222], [7.338, 0.008, 21.246], [7.344, 5.353, 21.243], [4.689, 2.663, 21.22], [4.694, 0.005, 21.244], [4.69, 5.357, 21.222]]}, "structure_relaxed_in_r2scan": {"lattice_angstrom": [[8.015, 0.0, 0.0], [0.0, 8.015, 0.0], [3.968, -2.271, 39.783]], "species": ["Si", "Si", "Si", "Si", "Si", "Si", "Si", "Si", "Si", "Fe", "Fe", "Fe", "Fe", "Fe", "Fe", "Fe", "Fe", "Fe", "Si", "Si", "Si", "Si", "Si", "Si", "Si", "Zn", "Se", "Se", "Se", "Se", "Zn", "Zn", "Zn", "Se", "Se", "Se", "Se", "Zn", "Zn", "Zn", "Zn", "Se", "Se", "Se", "Se", "Zn", "Zn", "Zn", "Zn", "Se", "Se", "Se", "Se", "Zn", "Zn", "Zn", "Zn", "Se", "Se", "Se", "Se", "Zn", "Zn", "Zn", "Zn", "Se", "Se", "Se", "Se", "Zn", "Zn", "Zn", "Zn", "Se", "Se", "Se", "Se", "Zn", "Zn", "Zn", "Zn", "Se", "Se", "Se", "Se", "Zn", "Zn", "Zn", "Se", "Se", "Zn", "Se", "Se", "Si", "Si", "Si", "Si", "Si", "Si", "Si", "Fe", "Fe", "Fe", "Fe", "Fe", "Fe", "Fe", "Fe", "Fe", "Si", "Si", "Si", "Si", "Si", "Si", "Si", "Si", "Si", "Si", "Si", "Si", "Si", "Si", "Si", "Si", "Si", "Si", "Fe", "Fe", "Fe", "Fe", "Fe", "Fe", "Fe", "Fe", "Fe", "Si", "Si", "Si", "Si", "Si", "Si", "Si", "Si", "Si"], "cartesian_positions_angstrom": [[6.049, 7.652, -16.235], [6.038, 4.918, -16.225], [0.747, 7.659, -16.191], [3.359, 4.908, -16.19], [0.741, 4.906, -16.189], [3.355, 7.652, -16.152], [3.325, 2.284, -16.15], [0.764, 2.274, -16.138], [6.051, 2.279, -16.121], [4.728, 6.269, -14.935], [7.394, 6.286, -14.948], [4.692, 0.942, -14.899], [2.04, 6.252, -14.879], [7.433, 0.916, -14.854], [7.429, 3.634, -14.839], [4.666, 3.633, -14.843], [2.038, 0.957, -14.649], [2.029, 3.622, -14.539], [6.04, 7.669, -13.635], [6.037, 4.922, -13.601], [0.714, 7.557, -13.455], [0.641, 5.017, -13.426], [3.412, 5.036, -13.427], [3.536, 2.272, -13.392], [0.543, 2.246, -13.345], [3.519, 7.706, -12.927], [0.206, 6.26, -11.449], [3.982, 5.795, -11.319], [3.956, 1.762, -11.2], [0.04, 2.363, -11.153], [2.066, 5.975, -9.738], [5.999, 2.028, -9.504], [1.992, 2.016, -9.761], [6.016, 7.858, -8.639], [6.007, 4.191, -8.598], [2.009, 8.001, -8.425], [2.006, 4.004, -8.37], [4.136, 0.003, -7.096], [7.895, -0.011, -7.096], [7.884, 4.003, -7.071], [4.134, 4.017, -7.064], [4.016, 6.025, -5.657], [4.018, 2.001, -5.671], [-0.008, 6.011, -5.66], [-0.009, 1.991, -5.672], [6.011, 2.004, -4.25], [6.011, 6.011, -4.25], [2.004, 2.004, -4.25], [2.004, 6.011, -4.25], [6.011, 4.007, -2.834], [6.011, 8.014, -2.834], [2.004, 4.007, -2.834], [2.004, 8.014, -2.834], [0.0, 8.014, -1.417], [0.0, 4.007, -1.417], [4.007, 8.014, -1.417], [4.007, 4.007, -1.417], [0.0, 2.004, 0.0], [0.0, 6.011, 0.0], [4.007, 2.004, 0.0], [4.007, 6.011, 0.0], [2.004, 6.011, 1.417], [2.004, 2.004, 1.417], [6.011, 6.011, 1.417], [6.011, 2.004, 1.417], [2.004, 8.014, 2.834], [2.004, 4.007, 2.834], [6.011, 8.014, 2.834], [6.011, 4.007, 2.834], [4.007, 4.007, 4.25], [4.007, 8.014, 4.25], [0.0, 4.007, 4.25], [0.0, 0.0, 4.25], [3.993, 6.024, 5.665], [3.992, 1.99, 5.667], [0.039, 6.027, 5.675], [0.034, 1.988, 5.679], [6.032, 6.113, 7.035], [6.025, 1.897, 7.045], [2.025, 6.053, 7.122], [2.025, 1.956, 7.123], [5.984, 4.01, 8.321], [2.023, 4.007, 8.48], [5.748, 8.004, 8.508], [1.959, -0.0, 8.704], [7.923, 3.965, 9.703], [7.756, 0.063, 9.698], [4.043, 4.008, 9.832], [4.456, 6.037, 11.126], [4.476, 2.01, 11.139], [2.869, 0.094, 11.046], [0.179, 2.077, 11.209], [0.241, 5.866, 11.24], [7.395, 5.412, 13.356], [4.59, 5.486, 13.326], [7.482, 2.593, 13.352], [4.499, 2.502, 13.355], [2.154, 0.139, 13.357], [1.987, 5.333, 13.48], [7.33, 0.031, 13.548], [6.002, 4.007, 14.45], [3.368, 4.027, 14.731], [0.626, 4.028, 14.787], [6.021, 1.387, 14.784], [6.022, 6.646, 14.787], [0.68, 6.696, 14.826], [3.31, 6.672, 14.84], [0.675, 1.32, 14.866], [3.335, 1.344, 14.91], [2.021, 2.706, 16.081], [4.683, 0.012, 16.078], [7.318, 5.322, 16.093], [4.678, 5.304, 16.085], [7.311, 2.693, 16.1], [4.695, 2.721, 16.105], [2.022, 5.327, 16.131], [7.329, 0.024, 16.14], [2.014, -0.001, 16.176], [2.006, 2.684, 18.442], [2.005, 8.015, 18.486], [2.009, 5.346, 18.468], [7.344, 2.682, 18.455], [7.347, 8.018, 18.469], [7.342, 5.343, 18.454], [4.682, 2.686, 18.455], [4.68, 8.016, 18.436], [4.679, 5.343, 18.45], [0.667, 1.34, 19.868], [0.666, 6.685, 19.876], [0.665, 4.013, 19.852], [6.011, 1.338, 19.847], [6.012, 6.685, 19.847], [6.013, 4.013, 19.885], [3.345, 1.339, 19.863], [3.346, 6.687, 19.87], [3.346, 4.013, 19.865], [2.006, 2.672, 21.235], [2.007, 0.008, 21.288], [2.006, 5.35, 21.236], [7.344, 2.669, 21.252], [7.338, 0.006, 21.269], [7.342, 5.356, 21.273], [4.684, 2.665, 21.253], [4.687, 0.005, 21.271], [4.686, 5.36, 21.255]]}}], "notes_on_the_results": {"notes": ["in cell 1 the two interfaces together are rich in the semiconductor's anions, as the search could choose among a face's endings and add atoms; a real contact with fewer to draw on could have another barrier", "the search could add or remove atoms at the chemical potentials given, as if from a reservoir, and the interface energy includes what that gained; had the two crystals been their only source, with pure elements left over, the same cells would give 2.07 J/m², or less if those elements reacted in turn", "the calculated gap is 0.2 to 0.4 eV narrower than the measured one"]}, "run_times": ["structure search with the learned potential PET-MAD, 3 runs (138 to 156 atoms): 557 to 1,982 s each on 16 vCPUs (AMD EPYC, Intel Xeon).", "r²SCAN relaxation in our DFT code (145 atoms): 350 s on 16 vCPUs (Intel Xeon).", "r²SCAN single point in our DFT code (145 atoms): 1,264 s on 16 vCPUs (AMD EPYC)."]}